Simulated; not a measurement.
{"formula": "Ba3Mg2Ga2", "space_group": "Pbcm", "property": "magnetic ground state among collinear orders", "method": {"name": "r²SCAN", "program": "dft", "known_error": "On metals with no moment on V to Ni or in an f shell in our tests, it told rightly whether a magnet has a net moment or is an antiferromagnet in 4 of 7, gave moments to 7 of 18 that have no magnetic order, and made weak magnets' moments several times too large. Its competing phases and elements may have used any of our builds. Put on one zero, their energies agreed within 0.13 meV per atom in nine of ten, but about one magnetic run in fifty ended in another state."}, "notes": ["The moments are spins alone, and a site's is that within a sphere whose radius is about 0.4 of its atom's shortest bond.", "A label such as Ga1 counts that element's sites, in the structure's order.", "The polarisation is averaged over about 0.1 eV."], "caution": "Some of these results are doubtful; see the notes after them.", "structure": {"cell": {"a": 7.077, "b": 8.7, "c": 15.568}, "sites": [["Ba", "4d", 0.1539, 0.2376, 0.25], ["Ba", "8e", 0.4073, 0.592, 0.1096], ["Mg", "8e", 0.0979, 0.5579, 0.581], ["Ga", "4c", 0.1705, 0.25, 0], ["Ga", "4d", 0.2989, 0.869, 0.25]], "relaxed_in": "r²SCAN", "starting_structure": "a calculated one from the Alexandria database"}, "values": {"magnetic_order": "ferrimagnetic", "kind_of_order_is_decided_in_this_method": true, "net_moment_μB_per_formula_unit": 0.02, "magnetisation_T": 0.001, "site_moments_μB": {"Ga1": -0.04, "Ga2": -0.15}, "spin_polarisation_at_fermi_level_percent": 89, "list_of_orders": [{"order": "weak moments", "energy_meV_per_magnetic_atom": 0}, {"order": "no moments", "energy_meV_per_magnetic_atom": 8.3}]}, "ground_state": {"method": "r²SCAN", "program": "dft", "energy_above_hull_meV_per_atom": 52}, "notes_on_the_results": {"notes": ["By their coarse meshes of k-points, the list's energies can be several meV off.", "The sites' moments are largely cancelled by an opposed spin that is spread over the other atoms and between them. DFT often gives a metal weak moments that the real one lacks, so this one's may not be real.", "This is the lowest state found from eight collinear starts. The list's distances and energies, per magnetic atom, are from rougher runs with fewer k-points, on the structure relaxed from parallel spins. With the two compared states relaxed and with the full k-points, the best other state whose large spins aren't parallel, which has no moments, lies 4.4 meV per magnetic atom higher. The atoms that count as magnetic here are half of the Ga.", "It isn't a half-metal: the minority spin has a gap of 0.16 eV, but the Fermi level lies 0.07 eV below it."]}}